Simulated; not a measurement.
{"property": "charge levels of a point defect", "host": "zinc-blende InP", "formula": "InP", "space_group": "F-43m", "defect": "Sn on a site of In", "symbol": "Sn_In", "method": "The defects' values and the gaps are calculated by DFT, and not measured. The main ones are the hybrid HSE06's, with r²SCAN's beside them where those were obtained. The program is the DFT code, a plane-wave PAW code, at 420 eV, with one mean-value k-point in each supercell. In every functional the cell is held at r²SCAN's lattice, and the host's sites and the distances between them are r²SCAN's. At each charge r²SCAN relaxed many starts in the small cell (sites, bonds made or broken, spins and random moves), and the best of those in the main cell. HSE06 then relaxed the best few at the charges that might be stable, with further starts where a carrier might settle on one atom. In the main cell the lowest states' energies add r²SCAN's change from that k-point to a 2×2×2 mesh. Charged cells have Kumagai and Oba's correction (Phys. Rev. B 89, 195205), by our own code, with the static permittivity. Band edges are the perfect crystal's in the same functional, a hybrid's from a coarse mesh plus r²SCAN's change to a fine one, and they aren't shifted to the measured gap. As a check of the size, r²SCAN's lowest structures were relaxed again in the large cell. There is no spin–orbit coupling, dispersion term or vibrational energy. Each run's spin is collinear and fixed. Open shells with no net spin were tried only on dangling bonds in a covalent crystal, or where some moments had turned over by themselves. Holes on separate anions were mostly tried only with parallel spins, so their net spin is undecided.", "known_error": "Against 60 measured levels of pairs, most of them in Si and none a deep one in an oxide, this method's HSE06 missed by 0.09 eV on average and by at most 0.42, so close levels or spins may be in the wrong order, and 14 of the 60 came out metastable or at or beyond a band's edge. Against 18 measured binding energies HSE06 missed by 0.21 eV on average and by at most 0.74, nearly always binding too strongly. Other functionals' values weren't checked against measurements. Levels in wide-gap oxides and nitrides are probably less sure, since they move with the share of exact exchange. The large cell moved about 95% of r²SCAN's levels and bindings by 0.09 eV or less, though it tends to move a layered host's further. Searching 61 defects again, with three times the random moves, found a lower state in HSE06 for 5 of them, by 0.2 to 0.5 eV, and at 7 of 183 stable charges.", "definitions": "Each charge has the lowest sites, shape and spin that were found for it, so a level may join states on unlike sites. Levels are thermodynamic. Stable charges, structures and unlabelled values are HSE06's. A level at or just beyond an edge is of a localised state, and may lie inside the real gap, above all where HSE06's is too narrow. Another functional's values are for the same charges, from its own valence band, and may lie outside its own gap. They're left out where no such state was obtained in it, or its lowest isn't counted. A state isn't counted if a carrier has over 30% of its weight spread on the far half of the atoms, so shallow, hydrogen-like levels are missing, and such a donor or acceptor shows as charged across the gap. Nor is one in which the host breaks down at an extreme charge, by joining its anions with more holes than the parts bring or by further atoms leaving their sites, though most that have a milder charge's shape do count, as do most pairs with v_O at +2. Such states weren't searched in full. A state's energy is its cell's less the perfect cell's, with its electrons exchanged at the valence band's top and no reservoir for its atoms. Its nearest atoms are in Å from its middle. An atom's moment is the spin in its share of the cell, which can be a neighbour's dangling bond's. A small v is a vacancy.", "notes_with_values_in_HSE06_unless_they_name_another_method": [], "band_gap_eV": {"HSE06": 1.35, "r2SCAN": 1.03}, "stable_charges_in_HSE06": [1], "charge_transition_levels": [], "states": [{"method": "HSE06", "charge": 1, "stable_for_fermi_levels_eV": [0.0, 1.35], "net_spin_μB": 0, "structure": "One Sn lies on a 4-fold site of In, with 4 P at 2.54 Å.", "energy_eV": {"HSE06": -426.892}, "of_which_Kumagai_Oba_correction_eV": 0.096, "nearest_atoms": ["Sn 0.00 0.00 0.00", "P 1.47 -1.47 -1.46", "P -1.47 1.46 -1.46", "P -1.46 -1.46 1.47", "P 1.46 1.46 1.47"]}], "search": {"charges_tried": [-1, 0, 1, 2, 3], "r2SCAN_relaxations_in_the_small_cell": 272, "r2SCAN_relaxations_in_the_main_cell": 10, "HSE06_relaxations": 1}, "host_crystal": {"lattice": "relaxed in r²SCAN", "primitive_cell_Å": ["2.9536 -2.9536 0.0000", "-2.9536 0.0000 -2.9536", "2.9536 2.9536 0.0000"], "atoms_Å": ["In 0.0000 0.0000 0.0000", "P 1.4768 -1.4768 -1.4768"], "static_permittivity_in_r2SCAN_xx_yy_zz": [12.7, 12.7, 12.7], "supercells": {"small": {"atoms": 64, "nearest_image_Å": 11.8}, "main": {"atoms": 216, "nearest_image_Å": 17.7, "matrix": [[-3, -6, -3], [-3, 0, 3], [-3, 0, -3]], "k_point": [0.23, -0.23, -0.25]}, "large": {"atoms": 512, "nearest_image_Å": 23.6}}}, "run_times": ["search of many r²SCAN relaxations, four at a time, in the small cell, 5 runs (64 atoms): 957 to 1,502 s each on 16 vCPUs (AMD EPYC).", "r²SCAN relaxation, in the main cell, 11 runs: 4 to 14 s each on one H100.", "HSE06 band edges, in the primitive cell (2 atoms): 10 s on 32 vCPUs (AMD EPYC).", "r²SCAN band edges, in the primitive cell, 2 runs (2 atoms): 5 to 24 s each on 32 vCPUs (AMD EPYC).", "HSE06 relaxation, in the main cell, 2 runs: 12 to 14 s each on one H100.", "r²SCAN single point, in the main cell on 2×2×2 k-points, 4 runs: 8 to 9 s each on one H100.", "r²SCAN single point, in the main cell: 4 s on one H100.", "r²SCAN relaxation, in the large cell, 2 runs: 12 to 16 s each on one H100."]}